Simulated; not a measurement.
{"formula": "In4SnBi", "space_group": "Pmmn", "property": "plasma frequency and Fermi velocity", "method": {"name": "r²SCAN", "program": "The DFT code and BoltzTraP2 26.3.1", "known_error": "In our tests on 28 metals, its plasma frequencies missed the measured ones by 13% in the median and were mostly too high, most of all in the magnets Fe and FeSn, at 1.7 and 2.6 times the measured."}, "notes": ["BoltzTraP2 interpolated the bands from 5152 irreducible k-points. The sums over the Fermi surface are at 300 K, without spin–orbit coupling. The plasma frequency is Drude's, unscreened. All electrons are taken to have one mean free path λ, which isn't calculated. Correlations that make electrons heavier are left out.", "The remaining notes are on the crystal's structure and ground state.", "r²SCAN puts grey tin, the reference for Sn, about 0.1 eV per atom too far below white tin, the metal (against the real difference in Mehl et al., arXiv:2010.07168). So a metal's formation energy can be about 0.1 eV too high for each Sn atom, as our fit to measured intermetallics also finds, with a wide scatter. That changes its energy above the hull only where elemental Sn is a competing phase."], "values": {"plasma_frequency_eV": 6.32, "rms_fermi_velocity_1e5_m_per_s": 9.81, "resistivity_times_mean_free_path_1e-16_ohm_m2": 12.9, "lowest_plasma_frequency_eV": 6.06, "highest_plasma_frequency_eV": 6.62, "resistivity_times_mean_free_path_along_best_axis_1e-16_ohm_m2": 12.3, "resistivity_times_mean_free_path_along_worst_axis_1e-16_ohm_m2": 14.5}, "structure": {"origin_choice": 2, "cell": {"a": 5.488, "b": 6.502, "c": 9.376}, "sites": [["In", "2a", 0.25, 0.25, 0.0766], ["In", "2a", 0.25, 0.25, 0.4101], ["In", "4e", 0.25, 0.5004, 0.758], ["Sn", "2b", 0.25, 0.75, 0.0827], ["Bi", "2b", 0.25, 0.75, 0.416]], "relaxed_in": "r²SCAN", "starting_structure": "a calculated one from the Alexandria database"}, "ground_state": {"method": "r²SCAN", "program": "dft", "energy_above_hull_meV_per_atom": 98, "magnetic_order": "none"}, "notes_on_the_results": {"notes": ["The plasma frequency is 6.62 eV along a, 6.28 along b and 6.06 along c, with a root mean square of 6.32. On their own k-mesh, these sums have 0.44 states per eV and atom at the Fermi level.", "The resistivity times λ is 12.3 × 10⁻¹⁶ Ω m² along b, 12.3 along a and 14.5 along c, with a harmonic mean of 12.9."]}, "run_times": {"this_property": ["r²SCAN single point with band energies, 14 runs (12 atoms, 144 k-points): from 13 s (bands at 52 k-points) to 85 s (bands at 1,717 k-points) on 16 vCPUs (AMD EPYC), summing to 9.6 min.", "BoltzTraP2, band interpolation and Boltzmann transport, 5 runs (12 atoms, 10 bands): from 7 s (52 irreducible k-points) to 28 s (1,880 irreducible k-points) on 4 vCPUs (AMD EPYC), summing to 78 s.", "BoltzTraP2, band interpolation and Boltzmann transport (12 atoms, 10 bands, 5,152 irreducible k-points): 1.9 min on 32 vCPUs (Intel Xeon).", "Together these used 3.7 vCPU-hours."]}}